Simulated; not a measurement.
{"material": "amorphous Sc₀.₇Zr₀.₃O₁.₆₅ on 4H-SiC", "family": "amorphous insulators on GaN and silicon carbide", "design": {"channel": "4H-SiC", "host": "Sc", "guest": "Zr", "share": 0.3, "nitrogen": 0}, "what": "one cell of amorphous Sc₀.₇Zr₀.₃O₁.₆₅", "formula": "Sc28Zr12O66", "method": "Quenched from the melt with the learned potential PET-MAD, which also gave the vibrations, and relaxed with its cell in r²SCAN (our DFT code). The gap with vibrations is from one snapshot, so its difference from the gap at rest is noisy. A gap is at Γ. It passes over one filled level for every 20 anions, and up to as many empty ones that are spread over fewer than ten atoms. The optical permittivity is from r²SCAN in VASP.", "check_against_measurements": {"summary": "Barriers for holes were compared with 18 photoemission values from three groups, mostly of simple oxides on GaN. A change of insulator within one group's values was 0.63 eV off, against 1.03 eV for predicting no change, but among the metal oxides alone it was hardly better than predicting no change. Barriers for electrons failed the same check (1.6 eV off, no better than no change), and oxynitrides, the interface's own dipole and the other properties are unchecked.", "properties": {"barrier for holes": {"bar": "missed, with an error in a change of 0.63 eV, where 0.5 was allowed and predicting no change gives 1.03", "least_change_taken_as_resolved": "0.65 eV"}}, "failed": {"barrier for electrons": "an error in a change of 1.63 eV, against a bar of 0.50 and 1.60 for predicting no change"}}, "known_limit": "Against 12 measured cases on GaN and SiC, ten of this method's conduction edges were within about 0.8 eV, as often high as low. MgO's was about 3 eV too low, and that of an oxide of Al and Ti 1.5 eV too high. So a change in the barrier for electrons between insulators was no better than predicting none.", "caveats": ["By our own rule, a cell is partly crystallised if its cations' strongest Bragg peak is over half a perfect crystal's. Glassy ones have 0.15 to 0.4 of it, and some lie between.", "The hybrid's gaps of these glasses can miss those of real films by about 2 eV either way. Silica's is 9.9 eV against a measured 8.9 (Afanas'ev and Stesmans, 2000), and MgO's barriers on GaN are 2.3 eV for holes and 0.1 for electrons, against a measured 1.2 and 2.8 (Supardan and colleagues, 2019)."], "quench_ps": 13.8, "partly_crystallised": false, "density_g_cm3": 4.27, "optical_permittivity_zz": 4.255, "gap_ev": {"r2scan": 4.068, "hse06": 5.143, "dielectric_dependent_pbe0": 5.768, "dielectric_dependent_pbe0_with_vibrations": 5.468}, "cations": {"Sc": {"anions_around": 6.0, "median_bond_angstrom": 2.109}, "Zr": {"anions_around": 6.667, "median_bond_angstrom": 2.136}}, "largest_force_left_ev_angstrom": 0.058, "structure_from_learned_potential": {"lattice_angstrom": [[11.04, 0.0, 0.0], [0.0, 11.04, 0.0], [0.0, 0.0, 11.04]], "sites_fractional": [["Sc", 0.832, 0.4895, 0.4311], ["O", 0.4584, 0.8869, 0.9041], ["O", 0.5678, 0.9376, 0.6978], ["Sc", 0.8159, 0.8032, 0.4501], ["Zr", 0.7669, 0.3974, 0.9831], ["O", 0.8129, 0.6471, 0.5532], ["O", 0.2524, 0.0904, 0.2381], ["Zr", 0.0364, 0.4833, 0.1637], ["O", 0.5914, 0.4238, 0.9138], ["O", 0.3453, 0.4679, 0.6481], ["O", 0.1365, 0.3813, 0.0461], ["O", 0.7963, 0.9647, 0.7864], ["O", 0.8419, 0.174, 0.6641], ["O", 0.6384, 0.1407, 0.5022], ["Zr", 0.9479, 0.3639, 0.6995], ["Sc", 0.3134, 0.661, 0.2937], ["Zr", 0.3373, 0.9428, 0.3094], ["O", 0.4363, 0.0253, 0.4386], ["Sc", 0.6535, 0.8637, 0.8545], ["Sc", 0.9999, 0.6343, 0.6136], ["O", 0.6681, 0.5519, 0.3521], ["Sc", 0.4769, 0.0825, 0.8059], ["Sc", 0.5847, 0.1246, 0.0907], ["Zr", 0.4561, 0.3882, 0.7887], ["O", 0.1818, 0.149, 0.9945], ["O", 0.2035, 0.8143, 0.34], ["O", 0.3038, 0.0639, 0.7637], ["Sc", 0.1749, 0.4587, 0.434], ["O", 0.134, 0.8955, 0.9398], ["O", 0.8133, 0.7898, 0.2601], ["O", 0.1448, 0.5837, 0.2994], ["O", 0.0741, 0.2341, 0.6595], ["Sc", 0.2521, 0.2169, 0.6862], ["Sc", 0.2543, 0.8928, 0.7777], ["O", 0.2926, 0.8858, 0.1197], ["Zr", 0.4913, 0.8344, 0.5464], ["O", 0.9089, 0.2917, 0.8756], ["O", 0.7229, 0.2153, 0.0157], ["O", 0.0792, 0.6536, 0.0929], ["Sc", 0.0229, 0.2372, 0.0127], ["Sc", 0.743, 0.6182, 0.1982], ["O", 0.3688, 0.6694, 0.1108], ["Sc", 0.154, 0.8442, 0.5222], ["Sc", 0.2149, 0.7361, 0.0157], ["Sc", 0.2317, 0.5678, 0.7509], ["Zr", 0.8686, 0.2058, 0.2617], ["O", 0.7638, 0.0585, 0.2349], ["Sc", 0.6034, 0.3778, 0.2883], ["O", 0.9057, 0.3357, 0.1254], ["O", 0.5563, 0.1984, 0.2618], ["Zr", 0.1401, 0.0054, 0.0958], ["Sc", 0.4731, 0.5176, 0.5261], ["Sc", 0.6135, 0.0389, 0.3503], ["O", 0.653, 0.8964, 0.4684], ["Sc", 0.7199, 0.0195, 0.6179], ["O", 0.3208, 0.8585, 0.6087], ["O", 0.8612, 0.8152, 0.9754], ["O", 0.0133, 0.8974, 0.1761], ["O", 0.0974, 0.3565, 0.3034], ["O", 0.29, 0.3119, 0.834], ["O", 0.6377, 0.1756, 0.7708], ["O", 0.1741, 0.6648, 0.5981], ["O", 0.7732, 0.3344, 0.3433], ["O", 0.3495, 0.5247, 0.3974], ["O", 0.9619, 0.7325, 0.771], ["O", 0.383, 0.5244, 0.8884], ["O", 0.9422, 0.0555, 0.9652], ["O", 0.7977, 0.4071, 0.597], ["O", 0.9096, 0.5702, 0.2825], ["Sc", 0.7027, 0.5778, 0.6848], ["O", 0.4564, 0.1676, 0.9711], ["O", 0.4416, 0.2276, 0.6581], ["Zr", 0.4918, 0.5292, 0.0405], ["Zr", 0.9692, 0.9025, 0.8442], ["O", 0.4323, 0.7839, 0.3717], ["O", 0.6008, 0.6955, 0.0859], ["O", 0.0078, 0.4714, 0.5203], ["O", 0.6548, 0.4596, 0.1293], ["O", 0.5365, 0.3584, 0.4584], ["O", 0.9983, 0.7619, 0.4563], ["O", 0.8585, 0.5493, 0.05], ["O", 0.0832, 0.938, 0.6935], ["O", 0.8124, 0.489, 0.8154], ["O", 0.2493, 0.7195, 0.8434], ["Sc", 0.0264, 0.7374, 0.2735], ["Sc", 0.6679, 0.281, 0.6136], ["O", 0.8683, 0.9534, 0.5387], ["O", 0.9613, 0.1733, 0.4156], ["O", 0.6974, 0.6974, 0.8208], ["O", 0.6531, 0.9516, 0.0241], ["Sc", 0.8352, 0.9164, 0.1243], ["O", 0.582, 0.4428, 0.6683], ["Sc", 0.8624, 0.65, 0.898], ["Sc", 0.7992, 0.1401, 0.8583], ["Zr", 0.4858, 0.8393, 0.0757], ["Sc", 0.3007, 0.2865, 0.0153], ["O", 0.4101, 0.3979, 0.1247], ["O", 0.5477, 0.6722, 0.5959], ["O", 0.2614, 0.266, 0.4716], ["O", 0.5019, 0.9669, 0.2083], ["Sc", 0.4406, 0.2093, 0.475], ["O", 0.1468, 0.0285, 0.4678], ["O", 0.0315, 0.1442, 0.1855], ["Zr", 0.1385, 0.1793, 0.3546], ["Sc", 0.9915, 0.0805, 0.5769], ["O", 0.0602, 0.4992, 0.7512]]}, "structure_after_r2scan": {"lattice_angstrom": [[10.992, 0.182, -0.163], [0.182, 11.083, 0.064], [-0.163, 0.064, 10.888]], "sites_fractional": [["Sc", 0.8513, 0.4966, 0.4359], ["O", 0.4782, 0.8547, 0.9061], ["O", 0.5718, 0.9333, 0.6842], ["Sc", 0.8307, 0.8073, 0.4509], ["Zr", 0.7624, 0.4029, 0.9848], ["O", 0.8282, 0.6547, 0.5612], ["O", 0.2527, 0.1153, 0.181], ["Zr", 0.0318, 0.4892, 0.1385], ["O", 0.5861, 0.4343, 0.9287], ["O", 0.3525, 0.481, 0.7236], ["O", 0.1197, 0.3625, 0.0269], ["O", 0.804, 0.9631, 0.7712], ["O", 0.8212, 0.1728, 0.6504], ["O", 0.6211, 0.141, 0.5015], ["Zr", 0.9496, 0.3845, 0.7111], ["Sc", 0.3304, 0.644, 0.2984], ["Zr", 0.3178, 0.9474, 0.2993], ["O", 0.4352, 0.0309, 0.4147], ["Sc", 0.6732, 0.856, 0.8557], ["Sc", 0.015, 0.6556, 0.6313], ["O", 0.6932, 0.5665, 0.3581], ["Sc", 0.4856, 0.0582, 0.8055], ["Sc", 0.5862, 0.1326, 0.0753], ["Zr", 0.4615, 0.3462, 0.8157], ["O", 0.1583, 0.1405, 0.9388], ["O", 0.2134, 0.8017, 0.3501], ["O", 0.3154, 0.0088, 0.7955], ["Sc", 0.171, 0.424, 0.4496], ["O", 0.1425, 0.8739, 0.9138], ["O", 0.8471, 0.793, 0.265], ["O", 0.1623, 0.6158, 0.2083], ["O", 0.0662, 0.2542, 0.6546], ["Sc", 0.2147, 0.1578, 0.7454], ["Sc", 0.2914, 0.8278, 0.7844], ["O", 0.2894, 0.8907, 0.1142], ["Zr", 0.5015, 0.8281, 0.5269], ["O", 0.89, 0.2822, 0.8659], ["O", 0.7431, 0.2167, 0.0328], ["O", 0.0623, 0.6061, 0.9906], ["Sc", 0.9995, 0.2256, 0.004], ["Sc", 0.7555, 0.6301, 0.2018], ["O", 0.3707, 0.6775, 0.1097], ["Sc", 0.1593, 0.874, 0.5234], ["Sc", 0.1915, 0.722, 0.0363], ["Sc", 0.2208, 0.5018, 0.8579], ["Zr", 0.8244, 0.2162, 0.2428], ["O", 0.7669, 0.0408, 0.2259], ["Sc", 0.6025, 0.4025, 0.3156], ["O", 0.9068, 0.3387, 0.1281], ["O", 0.6092, 0.2168, 0.247], ["Zr", 0.1373, 0.9994, 0.0572], ["Sc", 0.4429, 0.5108, 0.5738], ["Sc", 0.6086, 0.0443, 0.3362], ["O", 0.6623, 0.8979, 0.4559], ["Sc", 0.7208, 0.0139, 0.6032], ["O", 0.3359, 0.8481, 0.5925], ["O", 0.8096, 0.8126, 0.9938], ["O", 0.0466, 0.8554, 0.1403], ["O", 0.1152, 0.3717, 0.283], ["O", 0.265, 0.3087, 0.8334], ["O", 0.6189, 0.2076, 0.7713], ["O", 0.1348, 0.7864, 0.6836], ["O", 0.7768, 0.3382, 0.3687], ["O", 0.2972, 0.5477, 0.454], ["O", 0.9339, 0.749, 0.7689], ["O", 0.3619, 0.4335, 0.989], ["O", 0.9504, 0.0283, 0.9512], ["O", 0.7992, 0.4189, 0.6012], ["O", 0.9368, 0.5717, 0.2847], ["Sc", 0.7016, 0.5755, 0.6824], ["O", 0.4506, 0.1939, 0.9575], ["O", 0.3997, 0.1959, 0.6801], ["Zr", 0.4956, 0.5317, 0.075], ["Zr", 0.9956, 0.9122, 0.7921], ["O", 0.4414, 0.7953, 0.3427], ["O", 0.6024, 0.6938, 0.1014], ["O", 0.0199, 0.4852, 0.5302], ["O", 0.6623, 0.4551, 0.1443], ["O", 0.5116, 0.3577, 0.4768], ["O", 0.018, 0.7622, 0.4689], ["O", 0.8503, 0.5509, 0.0607], ["O", 0.0864, 0.0176, 0.67], ["O", 0.8234, 0.4954, 0.826], ["O", 0.278, 0.6715, 0.8823], ["Sc", 0.0419, 0.7354, 0.2879], ["Sc", 0.6696, 0.29, 0.6034], ["O", 0.8822, 0.9619, 0.5302], ["O", 0.9632, 0.182, 0.382], ["O", 0.696, 0.6882, 0.8169], ["O", 0.6398, 0.0243, 0.9377], ["Sc", 0.8695, 0.9208, 0.1207], ["O", 0.5789, 0.433, 0.6879], ["Sc", 0.873, 0.6559, 0.9096], ["Sc", 0.7756, 0.1291, 0.8554], ["Zr", 0.4751, 0.8288, 0.0833], ["Sc", 0.2805, 0.2645, 0.0131], ["O", 0.4473, 0.4941, 0.2461], ["O", 0.5443, 0.6611, 0.5829], ["O", 0.2514, 0.2563, 0.4493], ["O", 0.5128, 0.985, 0.1779], ["Sc", 0.4236, 0.1977, 0.4999], ["O", 0.1775, 0.0247, 0.404], ["O", 0.0141, 0.1158, 0.1601], ["Zr", 0.1331, 0.1852, 0.3101], ["Sc", 0.9691, 0.1221, 0.5593], ["O", 0.063, 0.5137, 0.7579]]}, "run_times": ["r²SCAN and HSE06 on the channel's crystal in our DFT code (8 atoms): 8 s on 16 vCPUs (Intel Xeon).", "melt, quench and vibrations of the glass with PET-MAD, 6 runs (106 atoms): 1,448 to 1,593 s each on 4 vCPUs (AMD EPYC, Intel Xeon).", "r²SCAN relaxation of the glass in our DFT code, 6 runs (106 atoms): 140 to 406 s each on 16 vCPUs (AMD EPYC, Intel Xeon).", "levels of the glass in our DFT code, once with HSE06 and twice with dielectric-dependent PBE0, 6 runs (106 atoms): 230 to 471 s each on 16 vCPUs (AMD EPYC, Intel Xeon).", "melt and quench of the insulator on the channel with PET-MAD, 10 runs (278 atoms): 584 to 1,831 s each on 16 vCPUs (AMD EPYC, Intel Xeon).", "r²SCAN relaxation of the stack in our DFT code, 10 runs (374 atoms): 157 to 409 s each on 16 vCPUs (AMD EPYC)."]}